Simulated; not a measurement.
{"material": "amorphous HfO₂ on monolayer MoSe₂", "family": "amorphous insulators on monolayer channels", "design": {"channel": "MoSe2", "host": "Hf", "guest": null, "share": 0.3, "nitrogen": 0}, "what": "one periodic stack of amorphous HfO₂ and monolayer MoSe₂, with two interfaces", "formula": "Hf39Mo12H8O82Se24", "method": "A stack is periodic, with one perfect trigonal prismatic sheet of 12 formula units between the two faces of a film of the insulator. The film was melted and quenched alone by the learned potential PET-MAD, with every mass set to 25 u, and four hydrogens on each face, which extra anions balance (two H₂O in an oxide). Restraints kept it within 21 Å, the anions apart, and each hydrogen on an anion near its face. That potential, with D3's dispersion, laid the sheet on the film and set the stack's height. Then r²SCAN+rVV10 relaxed its atoms for up to about eight steps at Γ, and r²SCAN at one other k-point lined up the sheet and the film's middle by the potentials at their atoms. The insulator's edges are medians over 6 cells of the glass alone, which PET-MAD quenched and r²SCAN relaxed. They are from PBE0 with 1/ε∞ of exact exchange, in one snapshot of PET-MAD's zero-point and 300 K vibrations. The sheet is cut from the 2H crystal, as r²SCAN+rVV10 relaxes that. Its edges are the free sheet's in HSE06, each moved as spin–orbit coupling moves r²SCAN's. The code is our DFT code, but for the crystal, the spin–orbit shifts and the glass's ε∞, which are VASP's.", "check_against_measurements": {"summary": "This method failed its check, against 20 barriers for holes by photoemission on MoS₂ and WS₂ of one or more layers. A change of insulator was 1.31 eV off (root mean square), where 0.5 was allowed and predicting no change gives 1.28. The values were 1.0 eV off, and the worst, one each of TiO₂ and ZnO, 2.5 eV. Three changes of channel on silica were 0.95 eV off, against 0.57. Six conduction edges by internal photoemission were from 0.4 eV too low to 1.4 eV too high. These figures are from before hydrogen was tethered to the anions in the melt. The channel's gap, which the barrier for electrons subtracts, is unchecked, as are the density, the permittivity and the bonds.", "properties": {}}, "caveats": ["The barriers rest on the dipoles of the film's faces, which the potential and the assumed amount of hydrogen set, and the standard errors leave that out. The potential feels no long-range field, and nothing keeps a film unpolarised. So a stack's barriers are for the film's middle, between faces whose own can differ by 2 eV. An insulator that is grown on a sheet may meet it quite differently, and its screening of the sheet's gap isn't included.", "A stack has a gap if r²SCAN gives it over 0.3 eV at its one k-point. The others are averaged in, and the mean is unsound if they are the majority.", "By our own rule, a cell is partly crystallised if its cations' strongest Bragg peak is over half a perfect crystal's. Glassy ones have 0.15 to 0.4 of it, and some lie between.", "The hybrid's gaps of these glasses can miss those of real films by about 2 eV either way. Silica's is 9.9 eV against a measured 8.9 (Afanas'ev and Stesmans, 2000).", "The quick quench leaves defects in some films, such as molecules of water, or silicon with under four anions."], "this_stack": {"electron_barrier_ev": 2.156, "hole_barrier_ev": 2.275, "r2scan_gap_at_one_k_point_ev": 2.002}, "mean_of_all_stacks": {"electron_barrier_ev": 1.911, "hole_barrier_ev": 2.522, "percent_with_a_gap": 100.0}, "partly_crystallised": false, "strongest_bragg_peak_of_the_cations": 0.291, "closest_pair_across_without_hydrogen": {"atoms": "Se–O", "angstrom": 3.06}, "hydrogens_on_no_anion": 0, "quench_ps": 14.4, "structure_from_learned_potential": {"lattice_angstrom": [[11.46, 0.0, 0.0], [-5.73, 9.924, 0.0], [0.0, 0.0, 25.367]], "sites_fractional": [["Mo", 0.1689, 0.6609, 0.0547], ["Se", 0.8379, 0.3247, 0.993], ["Se", 0.8359, 0.3273, 0.1217], ["Mo", 0.3364, 0.996, 0.054], ["Se", 0.0016, 0.6599, 0.9898], ["Se", 0.0037, 0.6621, 0.1206], ["Mo", 0.1699, 0.161, 0.0557], ["Se", 0.8356, 0.8281, 0.9907], ["Se", 0.8376, 0.8282, 0.121], ["Mo", 0.3368, 0.4944, 0.0563], ["Se", 0.0031, 0.1613, 0.9912], ["Se", 0.0035, 0.16, 0.1216], ["Mo", 0.5028, 0.8275, 0.0552], ["Se", 0.1697, 0.4929, 0.9906], ["Se", 0.1709, 0.4972, 0.1215], ["Mo", 0.5027, 0.3271, 0.056], ["Se", 0.1685, 0.9951, 0.9895], ["Se", 0.1701, 0.9939, 0.12], ["Mo", 0.6702, 0.6616, 0.0564], ["Se", 0.3368, 0.3281, 0.9907], ["Se", 0.3362, 0.3273, 0.1212], ["Mo", 0.8364, 0.9944, 0.0562], ["Se", 0.5036, 0.6599, 0.9911], ["Se", 0.5031, 0.6622, 0.1213], ["Mo", 0.6684, 0.1598, 0.0565], ["Se", 0.3368, 0.8273, 0.9892], ["Se", 0.3346, 0.8296, 0.1183], ["Mo", 0.8365, 0.494, 0.0563], ["Se", 0.5054, 0.1632, 0.9898], ["Se", 0.5009, 0.1596, 0.1209], ["Mo", 0.0029, 0.8279, 0.0551], ["Se", 0.6689, 0.4947, 0.9917], ["Se", 0.6697, 0.4943, 0.1214], ["Mo", 0.0047, 0.3275, 0.0571], ["Se", 0.67, 0.9945, 0.9905], ["Se", 0.6682, 0.9929, 0.1213], ["O", 0.1982, 0.7598, 0.3435], ["Hf", 0.3413, 0.7386, 0.2989], ["O", 0.3638, 0.8925, 0.7648], ["O", 0.1103, 0.5835, 0.5667], ["O", 0.9906, 0.7049, 0.4045], ["Hf", 0.5263, 0.0926, 0.7715], ["Hf", 0.6937, 0.8986, 0.7247], ["Hf", 0.3823, 0.7988, 0.833], ["O", 0.4049, 0.5416, 0.6319], ["Hf", 0.2235, 0.9789, 0.74], ["O", 0.3792, 0.2535, 0.4776], ["O", 0.1368, 0.8026, 0.4913], ["Hf", 0.211, 0.4938, 0.6018], ["O", 0.646, 0.011, 0.7645], ["O", 0.5542, 0.0418, 0.6296], ["O", 0.2058, 0.8666, 0.585], ["Hf", 0.2184, 0.8283, 0.418], ["O", 0.1815, 0.5315, 0.6779], ["O", 0.8678, 0.6657, 0.8295], ["O", 0.3218, 0.4241, 0.8065], ["O", 0.2324, 0.8405, 0.6822], ["O", 0.0347, 0.3469, 0.5687], ["Hf", 0.0753, 0.4266, 0.4419], ["O", 0.6746, 0.7478, 0.7746], ["O", 0.8539, 0.7426, 0.5219], ["Hf", 0.372, 0.4975, 0.3623], ["O", 0.6997, 0.5308, 0.7513], ["O", 0.4064, 0.6981, 0.3678], ["Hf", 0.7508, 0.1761, 0.6553], ["O", 0.1197, 0.5872, 0.2764], ["O", 0.4747, 0.8315, 0.5247], ["Hf", 0.0098, 0.0471, 0.6669], ["O", 0.3852, 0.7612, 0.2227], ["Hf", 0.0452, 0.6616, 0.816], ["O", 0.0602, 0.3284, 0.7538], ["Hf", 0.8547, 0.7308, 0.7554], ["O", 0.903, 0.5987, 0.5962], ["O", 0.2477, 0.3284, 0.5667], ["O", 0.3378, 0.0753, 0.8065], ["O", 0.5929, 0.5873, 0.3442], ["O", 0.9046, 0.4732, 0.7882], ["O", 0.7636, 0.9926, 0.5044], ["Hf", 0.2102, 0.1734, 0.4173], ["O", 0.9443, 0.4306, 0.3852], ["O", 0.1837, 0.9839, 0.4192], ["O", 0.155, 0.9941, 0.6624], ["Hf", 0.7174, 0.4636, 0.8304], ["O", 0.9237, 0.4365, 0.4857], ["O", 0.5927, 0.2062, 0.3797], ["Hf", 0.5091, 0.7414, 0.5997], ["O", 0.4831, 0.93, 0.3108], ["O", 0.7061, 0.397, 0.5461], ["O", 0.442, 0.0433, 0.5454], ["O", 0.3969, 0.6851, 0.7729], ["O", 0.6815, 0.9268, 0.5957], ["Hf", 0.3872, 0.3596, 0.6292], ["O", 0.326, 0.306, 0.3663], ["O", 0.9661, 0.0822, 0.5924], ["O", 0.7176, 0.4725, 0.4249], ["O", 0.3288, 0.7289, 0.6154], ["O", 0.9403, 0.6808, 0.699], ["O", 0.3464, 0.5815, 0.5375], ["O", 0.6715, 0.2363, 0.7122], ["O", 0.1781, 0.2646, 0.6621], ["Hf", 0.8254, 0.8944, 0.5582], ["Hf", 0.3156, 0.7251, 0.705], ["Hf", 0.5733, 0.0265, 0.3754], ["O", 0.8339, 0.8176, 0.417], ["O", 0.7773, 0.1461, 0.3921], ["O", 0.6121, 0.4545, 0.6445], ["O", 0.9187, 0.8562, 0.6219], ["Hf", 0.3664, 0.0173, 0.6262], ["Hf", 0.7146, 0.5616, 0.5784], ["O", 0.5863, 0.5152, 0.854], ["Hf", 0.4574, 0.7509, 0.4438], ["O", 0.4841, 0.7214, 0.8687], ["O", 0.8361, 0.076, 0.6844], ["O", 0.0051, 0.0138, 0.4974], ["Hf", 0.2136, 0.2987, 0.7402], ["O", 0.5094, 0.4315, 0.5525], ["O", 0.144, 0.6371, 0.7557], ["Hf", 0.0048, 0.4509, 0.7255], ["O", 0.5815, 0.2866, 0.7944], ["Hf", 0.5101, 0.2413, 0.5266], ["O", 0.4162, 0.1074, 0.7056], ["Hf", 0.0566, 0.207, 0.5312], ["Hf", 0.9868, 0.8417, 0.4656], ["Hf", 0.0391, 0.7775, 0.6349], ["O", 0.4077, 0.3518, 0.7119], ["Hf", 0.5109, 0.6136, 0.8167], ["Hf", 0.0063, 0.5934, 0.3402], ["Hf", 0.2547, 0.7534, 0.5379], ["O", 0.4075, 0.2018, 0.6016], ["O", 0.201, 0.7159, 0.8632], ["O", 0.6518, 0.6995, 0.5739], ["Hf", 0.5891, 0.3596, 0.7149], ["O", 0.7713, 0.2137, 0.577], ["O", 0.0248, 0.1025, 0.3942], ["O", 0.2375, 0.6611, 0.4576], ["O", 0.187, 0.4545, 0.3798], ["O", 0.6327, 0.8966, 0.4144], ["O", 0.4587, 0.5685, 0.4399], ["O", 0.9533, 0.2283, 0.469], ["O", 0.0683, 0.8302, 0.7801], ["O", 0.6386, 0.1856, 0.4855], ["O", 0.5087, 0.0027, 0.852], ["O", 0.1959, 0.3242, 0.4669], ["O", 0.8041, 0.4258, 0.8899], ["O", 0.8471, 0.5984, 0.3182], ["Hf", 0.9018, 0.4255, 0.5638], ["Hf", 0.8453, 0.0372, 0.4292], ["Hf", 0.3799, 0.4382, 0.5021], ["O", 0.9006, 0.376, 0.6567], ["O", 0.5274, 0.7926, 0.6806], ["Hf", 0.6245, 0.0385, 0.5435], ["O", 0.1378, 0.1062, 0.7472], ["O", 0.4168, 0.9157, 0.4262], ["O", 0.3648, 0.5607, 0.2859], ["O", 0.8809, 0.9022, 0.7209], ["Hf", 0.7506, 0.3149, 0.4257], ["Hf", 0.7706, 0.6321, 0.3832], ["H", 0.6061, 0.5982, 0.3066], ["H", 0.3518, 0.5245, 0.2509], ["H", 0.4543, 0.8483, 0.211], ["H", 0.0983, 0.5228, 0.2486], ["H", 0.7955, 0.4472, 0.9257], ["H", 0.5915, 0.0247, 0.8697], ["H", 0.3536, 0.1585, 0.8218], ["H", 0.2546, 0.4343, 0.8257]]}, "structure_after_r2scan": {"lattice_angstrom": [[11.46, 0.0, 0.0], [-5.73, 9.924, 0.0], [0.0, 0.0, 25.367]], "sites_fractional": [["Mo", 0.225, 0.6745, 0.0448], ["Se", 0.8923, 0.3399, 0.9808], ["Se", 0.8916, 0.3403, 0.1112], ["Mo", 0.3918, 0.0091, 0.0439], ["Se", 0.0577, 0.675, 0.9805], ["Se", 0.0595, 0.6751, 0.1111], ["Mo", 0.225, 0.1744, 0.045], ["Se", 0.8913, 0.8409, 0.9798], ["Se", 0.8924, 0.8425, 0.1111], ["Mo", 0.3921, 0.5084, 0.0452], ["Se", 0.0587, 0.175, 0.9797], ["Se", 0.0587, 0.1743, 0.1108], ["Mo", 0.559, 0.841, 0.0443], ["Se", 0.2252, 0.5077, 0.9794], ["Se", 0.2257, 0.5093, 0.1109], ["Mo", 0.5576, 0.3409, 0.0455], ["Se", 0.2238, 0.0078, 0.9789], ["Se", 0.2263, 0.0083, 0.1104], ["Mo", 0.7252, 0.6752, 0.046], ["Se", 0.3915, 0.3414, 0.9796], ["Se", 0.391, 0.3411, 0.1108], ["Mo", 0.8918, 0.0082, 0.0451], ["Se", 0.5598, 0.6738, 0.9798], ["Se", 0.5579, 0.6754, 0.111], ["Mo", 0.7244, 0.174, 0.0454], ["Se", 0.3917, 0.841, 0.9788], ["Se", 0.3927, 0.8432, 0.1086], ["Mo", 0.8915, 0.5076, 0.046], ["Se", 0.5596, 0.1765, 0.9791], ["Se", 0.5572, 0.1735, 0.1105], ["Mo", 0.0584, 0.8418, 0.0455], ["Se", 0.7237, 0.5083, 0.9809], ["Se", 0.7244, 0.5075, 0.1113], ["Mo", 0.0594, 0.3415, 0.0456], ["Se", 0.7254, 0.0083, 0.9791], ["Se", 0.7244, 0.0071, 0.1104], ["O", 0.1808, 0.7513, 0.3484], ["Hf", 0.3208, 0.7323, 0.3023], ["O", 0.3486, 0.8904, 0.7681], ["O", 0.0941, 0.5764, 0.5766], ["O", 0.9735, 0.6961, 0.4082], ["Hf", 0.5114, 0.0912, 0.7739], ["Hf", 0.6786, 0.8951, 0.7276], ["Hf", 0.3675, 0.7965, 0.836], ["O", 0.3871, 0.5344, 0.6354], ["Hf", 0.205, 0.9763, 0.7432], ["O", 0.3619, 0.2479, 0.4813], ["O", 0.116, 0.7899, 0.4959], ["Hf", 0.1873, 0.473, 0.608], ["O", 0.6294, 0.0086, 0.7655], ["O", 0.5404, 0.039, 0.6336], ["O", 0.1885, 0.862, 0.5875], ["Hf", 0.1997, 0.8192, 0.4231], ["O", 0.17, 0.5349, 0.6815], ["O", 0.8498, 0.6716, 0.8313], ["O", 0.3102, 0.424, 0.8076], ["O", 0.2132, 0.8373, 0.6862], ["O", 0.0183, 0.3399, 0.5677], ["Hf", 0.0591, 0.4206, 0.4463], ["O", 0.6624, 0.7492, 0.7786], ["O", 0.8343, 0.7341, 0.5254], ["Hf", 0.3552, 0.4937, 0.3664], ["O", 0.6769, 0.5286, 0.7575], ["O", 0.3892, 0.6924, 0.3717], ["Hf", 0.7352, 0.1726, 0.6583], ["O", 0.0992, 0.573, 0.2814], ["O", 0.4577, 0.822, 0.5276], ["Hf", 0.9911, 0.043, 0.6697], ["O", 0.3294, 0.7489, 0.2243], ["Hf", 0.0233, 0.6516, 0.822], ["O", 0.0423, 0.3288, 0.7571], ["Hf", 0.8418, 0.7288, 0.757], ["O", 0.8864, 0.5948, 0.5986], ["O", 0.2301, 0.3149, 0.5695], ["O", 0.3224, 0.0763, 0.8085], ["O", 0.577, 0.5824, 0.3493], ["O", 0.8778, 0.4759, 0.7821], ["O", 0.7453, 0.9861, 0.5073], ["Hf", 0.1965, 0.1684, 0.4205], ["O", 0.9265, 0.4217, 0.3897], ["O", 0.1662, 0.9758, 0.4246], ["O", 0.1382, 0.9916, 0.6651], ["Hf", 0.7096, 0.4686, 0.833], ["O", 0.9093, 0.4316, 0.49], ["O", 0.5751, 0.1979, 0.3828], ["Hf", 0.4905, 0.7342, 0.6043], ["O", 0.468, 0.9211, 0.3128], ["O", 0.6888, 0.3903, 0.5504], ["O", 0.4269, 0.0371, 0.549], ["O", 0.3851, 0.6843, 0.7762], ["O", 0.6643, 0.9204, 0.5995], ["Hf", 0.3736, 0.3544, 0.6324], ["O", 0.3077, 0.3011, 0.3689], ["O", 0.9491, 0.0779, 0.5954], ["O", 0.7003, 0.4641, 0.4288], ["O", 0.3222, 0.7433, 0.6202], ["O", 0.9212, 0.6736, 0.7], ["O", 0.3189, 0.5688, 0.5441], ["O", 0.6565, 0.2367, 0.7138], ["O", 0.1624, 0.2783, 0.6637], ["Hf", 0.806, 0.8871, 0.5615], ["Hf", 0.3013, 0.726, 0.7094], ["Hf", 0.5561, 0.0183, 0.3777], ["O", 0.8181, 0.8091, 0.4202], ["O", 0.7601, 0.1384, 0.3946], ["O", 0.5972, 0.4513, 0.6487], ["O", 0.9016, 0.8522, 0.6246], ["Hf", 0.3505, 0.0098, 0.6296], ["Hf", 0.6994, 0.5576, 0.5809], ["O", 0.5759, 0.5149, 0.8587], ["Hf", 0.4421, 0.7473, 0.447], ["O", 0.47, 0.7181, 0.8718], ["O", 0.8211, 0.073, 0.6873], ["O", 0.9826, 0.0032, 0.5014], ["Hf", 0.1956, 0.2999, 0.7422], ["O", 0.4932, 0.426, 0.5558], ["O", 0.13, 0.6322, 0.7616], ["Hf", 0.9908, 0.4536, 0.7271], ["O", 0.5741, 0.2861, 0.7994], ["Hf", 0.4932, 0.2354, 0.5304], ["O", 0.4003, 0.1022, 0.7087], ["Hf", 0.0388, 0.1974, 0.5334], ["Hf", 0.9696, 0.8339, 0.4695], ["Hf", 0.0235, 0.7747, 0.6372], ["O", 0.3883, 0.3415, 0.7144], ["Hf", 0.4999, 0.6132, 0.8201], ["Hf", 0.9897, 0.5841, 0.344], ["Hf", 0.2359, 0.7411, 0.5435], ["O", 0.3918, 0.1956, 0.6048], ["O", 0.188, 0.718, 0.866], ["O", 0.6326, 0.6926, 0.5766], ["Hf", 0.5731, 0.3579, 0.7192], ["O", 0.7552, 0.2073, 0.58], ["O", 0.0102, 0.0951, 0.3983], ["O", 0.2209, 0.6534, 0.4621], ["O", 0.1702, 0.4512, 0.3835], ["O", 0.6169, 0.8897, 0.4167], ["O", 0.4374, 0.562, 0.445], ["O", 0.9355, 0.2203, 0.4711], ["O", 0.0523, 0.8239, 0.7817], ["O", 0.6219, 0.1797, 0.489], ["O", 0.4965, 0.0016, 0.8538], ["O", 0.1785, 0.3159, 0.4698], ["O", 0.8792, 0.4897, 0.8776], ["O", 0.8306, 0.5877, 0.322], ["Hf", 0.8852, 0.42, 0.568], ["Hf", 0.8287, 0.0302, 0.432], ["Hf", 0.3599, 0.4309, 0.5067], ["O", 0.891, 0.3721, 0.6572], ["O", 0.5132, 0.7843, 0.6847], ["Hf", 0.6074, 0.032, 0.547], ["O", 0.1193, 0.1073, 0.7474], ["O", 0.3996, 0.9088, 0.4289], ["O", 0.3538, 0.5605, 0.2894], ["O", 0.8653, 0.8978, 0.7226], ["Hf", 0.7335, 0.3056, 0.4286], ["Hf", 0.7558, 0.6235, 0.3866], ["H", 0.5879, 0.5975, 0.3117], ["H", 0.3237, 0.5136, 0.2564], ["H", 0.4041, 0.8243, 0.2074], ["H", 0.0798, 0.5324, 0.2471], ["H", 0.89, 0.5127, 0.9146], ["H", 0.5797, 0.0228, 0.8711], ["H", 0.3382, 0.1595, 0.8242], ["H", 0.2442, 0.4343, 0.828]]}, "definitions": "The barrier for holes is the channel's valence edge less the insulator's, and that for electrons is the insulator's conduction edge less the channel's. By our own rule, the glass's valence edge passes over one filled level for every 20 anions, which in oxides usually puts it 0.2 to 0.7 eV under the highest, and with nitrogen can put it further. Its conduction edge passes over up to as many empty levels that are spread over fewer than ten atoms.", "run_times": ["r²SCAN and HSE06 on the channel in our DFT code, 2 runs (3 to 12 atoms): 10 to 58 s each on 16 vCPUs (AMD EPYC).", "melt, quench and vibrations of the glass with PET-MAD, 6 runs (99 atoms): 858 to 1,550 s each on 4 vCPUs (AMD EPYC, Intel Xeon).", "r²SCAN relaxation of the glass in our DFT code, 6 runs (99 atoms): 121 to 575 s each on 16 vCPUs (AMD EPYC, Intel Xeon).", "levels of the glass in our DFT code, once with HSE06 and twice with dielectric-dependent PBE0, 6 runs (99 atoms): 457 to 883 s each on 16 vCPUs (AMD EPYC, Intel Xeon).", "melt and quench of the film with PET-MAD, 16 runs (129 atoms): 1,407 to 2,046 s each on 4 vCPUs (AMD EPYC, Intel Xeon).", "relaxation of the sheet on the film with PET-MAD and D3, 16 runs (165 atoms): 597 to 823 s each on 4 vCPUs (AMD EPYC).", "r²SCAN+rVV10 relaxation of the stack in our DFT code, 16 runs (165 atoms): 107 to 408 s each on 16 vCPUs (AMD EPYC, Intel Xeon)."]}